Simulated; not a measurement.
{"formula": "Sr4P2Se", "space_group": "Fd-3m", "property": "vacancy", "of": {"defect": "P vacancy", "charge": 0}, "method": {"name": "r²SCAN+rVV10 supercell, relaxed in a fixed cell", "program": "dft", "known_error": "In 25 pure metals the vacancy's energy was 0.3 eV from the measured one on average and up to 1.1 eV off, and five vacancies other than O's in compounds with a gap were 0.2 to 1.1 eV too low; no alloy or metallic compound was checked, and of magnetic compounds only two oxides, whose O vacancies were 0.3 and 0.9 eV too high."}, "notes": ["It is in a supercell of 70 atoms that repeats every 12.7 Å.", "In the compound the chemical potential of P is at most its element's, and wherever it is lower, the vacancy costs less by as much.", "This functional tends to spread electrons that may really be localised, with a distortion and a deep level, and no starting structure was made to localise a single one.", "Only the neutral defect was calculated, though in a crystal with a gap a charged one may cost less.", "The remaining notes are on the crystal's structure and ground state.", "The gap in r²SCAN+rVV10 is typically 20 to 30% too narrow, by our tests."], "structure": {"origin_choice": 2, "cell": {"a": 12.725}, "sites": [["Sr", "32e", 0.2363, 0.2363, 0.2363], ["P", "16c", 0, 0, 0], ["Se", "8b", 0.375, 0.375, 0.375]], "relaxed_in": "r²SCAN+rVV10", "starting_structure": "a calculated one from the Alexandria database"}, "values": {"formation_energy_with_its_atom_put_in_its_element_eV": 3.38, "the_same_with_no_atom_moved_eV": 3.61, "element_as": "black P (space group Cmce; measured enthalpies usually start from red P or else from white P, which lies higher)", "change_of_net_moment_muB": null}, "ground_state": {"method": "r²SCAN+rVV10", "program": "dft", "energy_above_hull_meV_per_atom": 95, "magnetic_order": "none"}, "notes_on_the_results": {"notes": ["Relaxing moves the nearest atoms: 6 Sr by 0.07 Å outwards on average.", "It has no moment in this cell, where both spins share an odd number of electrons equally, though a lone vacancy would have at least one unpaired. The crystal's gap in r²SCAN+rVV10 is 1.39 eV, and the vacancy leaves 2.0 electrons in it, about 0.7 eV above the valence band, and 1.0 electrons in the conduction band or near it. Electrons or holes crowd the band of so small a cell, and an estimate of that, 0.32 eV, has been taken off the energy. Even so, the vacancy's energy can lie 0.5 eV from a lone one's.", "A learned potential (PET-OMat) gave DFT its first guess, and found no other low minimum by pushing the atoms around this vacancy."]}, "run_times": {"this_property": ["The learned potential PET-OMat, relaxations of a supercell with a vacancy (69 atoms, 1 defect position): 31 s on 16 vCPUs (Intel Xeon).", "r²SCAN+rVV10 relaxation in a fixed cell, 2 runs (3 k-points, 4 steps): 18 s (69 atoms) and 24 s (70 atoms) on 16 vCPUs (AMD EPYC).", "r²SCAN+rVV10 single point, 4 runs (69 atoms): from 15 s (3 k-points) to 71 s (3×3×3 k-mesh) on 16 vCPUs (AMD EPYC), summing to 2.9 min.", "r²SCAN+rVV10 single point, 2 runs (14 atoms): 6 s (15 k-points) and 14 s (135 k-points) on 4 vCPUs (AMD EPYC).", "Together these used 66 vCPU-minutes.", "Its runs, timed or not, include those on the perfect crystal, but not any shared ones behind its element's energy."]}}